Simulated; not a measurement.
{"material": "amorphous Al₄₉Ca₂₁Ge₁₆Si₁₄ oxide", "family": "silicate glasses and oxynitrides", "design": {"base": "Al", "second": "Ca", "second_percent": 21, "third": "Si", "third_percent": 14, "fourth": "Ge", "fourth_percent": 16, "nitrogen": 0}, "nominal_atomic_percent": {"Al": 19.25, "Ca": 8.25, "Ge": 6.29, "O": 60.71, "Si": 5.5}, "method": "One cell of this glass, which learned potentials quenched from the melt and DFT then relaxed. One cell's values scatter about the glass's. Springs kept the hot anions from pairing. So fast a quench leaves more disorder than a real glass has, and the composition may really crystallise or unmix. VASP then calculated the cells in r²SCAN+rVV10 at one k-point, without spin. A cell counts as relaxed if no force is over 0.15 eV/Å. A learned potential proposes how the ions follow a strain or a field, and directions in which it slides are pinned. That can leave one cell's modulus a fifth too high. The moduli are Voigt's averages, an upper bound. Neighbours are counted within 1.32 times the cation's usual distance to its three nearest anions, and their means are over the cations. The mean bond length averages each kind of bond's median. The formation energy is from the elements' crystals and molecules, whose runs had their own cutoff and k-meshes, with no correction. The electrons' responses are plain r²SCAN's. The spectrum is of independent electrons on a finer mesh, with the empty bands raised by HSE06's shift. Tauc's line is fitted where α is 30,000 to 200,000 per cm, and no gap is given where it ends well below the cells' lowest transitions. The index is at 633 nm, from ε∞ in a finite field, with that spectrum's dispersion.", "check_against_measurements": {"summary": "Against measurements on dense films and bulk glasses of oxides and oxynitrides, this method's mean error, and its root-mean-square error in a change, were: density 1% low and 5% (45 cases); Young's modulus 18% low and 21% (29 cases); index 1% high and 3% (34 cases); dielectric constant κ 3% low and 37% (76 cases); Tauc gap 13% low and 23% (31 cases, and 1 with no value). Over amorphous materials of all sorts, they were 1% high and 2% for 50 bond lengths, and 1% high and 13% for 53 coordination numbers. No formation energy or thermal conductivity was compared.", "properties": {"density": {"bar": "met", "least_change_taken_as_resolved": "12%"}, "Young's modulus": {"bar": "missed, with an error in a change of 21% (23% among films), against a bar of 11% and 64% for predicting no change", "least_change_taken_as_resolved": "26%"}, "refractive index": {"bar": "missed, with an error in a change of 4.1% among films, against a bar of 3.5% and 19% for predicting no change", "least_change_taken_as_resolved": "7%"}, "dielectric constant κ": {"bar": "missed, with an error in a change of 37% (45% among films), against a bar of 15% and 90% for predicting no change", "least_change_taken_as_resolved": "45%"}, "Tauc gap": {"bar": "missed, with an error in a change of 23%, against a bar of 9% and 39% for predicting no change", "least_change_taken_as_resolved": "26%"}, "mean bond length": {"bar": "missed, with an error in a change of 2.7% among films, against a bar of 2% and 22% for predicting no change", "least_change_taken_as_resolved": "4%"}, "mean coordination number": {"bar": "missed, with an error in a change of 13% (15% among films), against a bar of 10% and 69% for predicting no change", "least_change_taken_as_resolved": "17%"}}}, "atoms_in_the_cell": {"Al": 20, "Ca": 9, "Ge": 7, "O": 63, "Si": 5}, "density_g_per_cm3": 3.144, "youngs_modulus_gpa": 91.29, "mean_coordination": 4.61, "mean_bond_length_angstrom": 1.945, "formation_energy_ev_per_atom": -2.94, "static_dielectric_constant": 7.833, "refractive_index": 1.657, "tauc_gap_ev": 5.386, "bulk_modulus_gpa": 65.733, "shear_modulus_gpa": 35.982, "electronic_dielectric_constant": 2.7, "hse06_gap_between_levels_at_gamma_ev": 4.864, "failures": [], "structure_from_the_learned_potential": {"cubic_cell_side_angstrom": 11.051, "positions_angstrom": {"Al": [[1.23, 7.759, 5.155], [1.336, 0.87, 9.681], [2.58, 3.453, 8.501], [5.589, 6.754, 1.617], [1.296, 10.139, 7.078], [8.106, 8.103, 0.889], [9.836, 1.357, 7.064], [9.648, 9.332, 5.77], [5.941, 9.863, 2.18], [5.044, 2.17, 7.504], [1.916, 3.453, 0.316], [5.801, 5.179, 4.204], [9.564, 0.902, 10.237], [6.22, 7.172, 9.79], [10.972, 7.198, 9.595], [7.149, 4.077, 1.751], [0.036, 9.51, 0.289], [4.088, 8.912, 8.13], [4.413, 0.064, 10.589], [7.051, 3.206, 6.282]], "Ca": [[2.68, 0.643, 1.928], [7.308, 2.411, 9.528], [10.28, 4.17, 5.63], [4.008, 10.552, 5.138], [5.375, 5.753, 7.2], [10.748, 5.777, 1.912], [2.593, 4.827, 2.975], [2.972, 6.464, 10.272], [10.462, 4.021, 8.951]], "Ge": [[0.017, 2.427, 2.778], [4.62, 3.119, 0.036], [8.402, 9.292, 9.45], [8.124, 1.339, 2.088], [6.209, 10.363, 7.91], [4.262, 7.796, 4.004], [8.681, 6.889, 7.477]], "O": [[8.262, 11.01, 9.585], [3.233, 5.111, 7.74], [7.078, 2.618, 2.661], [1.992, 0.138, 5.776], [4.028, 6.83, 2.545], [7.699, 6.518, 0.056], [6.579, 8.216, 1.84], [2.684, 2.699, 5.235], [9.73, 1.921, 8.805], [0.35, 8.921, 6.141], [3.429, 2.07, 7.946], [7.501, 9.247, 7.884], [7.022, 8.671, 10.386], [5.087, 9.302, 3.659], [2.466, 9.086, 7.778], [9.459, 10.799, 6.63], [1.46, 6.171, 5.874], [8.766, 7.81, 6.033], [2.825, 8.426, 4.747], [6.102, 3.546, 7.789], [5.067, 6.598, 5.0], [6.91, 4.678, 5.401], [7.169, 6.56, 8.333], [1.383, 2.725, 9.769], [8.656, 2.618, 6.418], [9.684, 5.492, 7.342], [4.699, 10.515, 1.145], [0.37, 7.425, 3.636], [5.092, 6.571, 11.046], [1.175, 1.372, 3.637], [1.717, 5.105, 0.91], [9.365, 9.086, 11.034], [0.015, 0.123, 10.703], [0.761, 2.415, 1.219], [9.397, 7.669, 2.08], [1.102, 4.038, 7.456], [2.698, 0.346, 10.634], [6.343, 1.005, 7.763], [0.113, 2.048, 5.975], [0.312, 9.531, 1.994], [9.687, 9.483, 4.046], [8.797, 4.593, 1.323], [6.141, 3.873, 0.319], [5.079, 9.607, 6.789], [8.639, 1.728, 0.44], [4.111, 1.207, 3.653], [5.353, 2.261, 5.714], [4.492, 3.992, 3.933], [6.402, 5.465, 2.576], [4.929, 10.133, 9.216], [4.716, 7.413, 8.718], [8.4, 4.282, 9.738], [9.572, 7.971, 8.737], [10.236, 5.894, 10.597], [9.579, 1.596, 3.063], [3.468, 4.043, 10.08], [0.191, 4.055, 3.457], [7.393, 10.834, 2.235], [1.132, 6.368, 8.627], [3.387, 2.871, 1.287], [0.909, 8.22, 10.568], [5.188, 1.649, 10.321], [0.76, 0.311, 8.157]], "Si": [[8.723, 5.29, 10.886], [1.461, 1.565, 5.255], [10.43, 8.603, 2.965], [4.194, 2.514, 4.554], [1.71, 5.55, 7.336]]}}, "structure_relaxed_by_dft": {"cubic_cell_side_angstrom": 11.054, "positions_angstrom": {"Al": [[1.215, 7.77, 5.159], [1.34, 0.868, 9.693], [2.576, 3.447, 8.495], [5.591, 6.754, 1.622], [1.32, 10.12, 7.068], [8.103, 8.11, 0.879], [9.793, 1.366, 7.036], [9.63, 9.34, 5.779], [5.941, 9.863, 2.174], [5.039, 2.168, 7.518], [1.911, 3.467, 0.313], [5.792, 5.19, 4.209], [9.56, 0.907, 10.232], [6.232, 7.167, 9.798], [10.996, 7.198, 9.598], [7.156, 4.083, 1.759], [0.036, 9.527, 0.295], [4.117, 8.901, 8.107], [4.414, 0.062, 10.581], [7.036, 3.215, 6.281]], "Ca": [[2.699, 0.647, 1.933], [7.302, 2.413, 9.535], [10.298, 4.177, 5.641], [4.029, 10.56, 5.144], [5.39, 5.75, 7.205], [10.754, 5.787, 1.918], [2.58, 4.84, 2.985], [2.978, 6.487, 10.314], [10.462, 4.005, 8.957]], "Ge": [[0.015, 2.431, 2.776], [4.616, 3.124, 0.044], [8.415, 9.295, 9.452], [8.131, 1.34, 2.093], [6.236, 10.364, 7.904], [4.251, 7.807, 4.003], [8.692, 6.888, 7.484]], "O": [[8.246, 11.02, 9.59], [3.248, 5.089, 7.713], [7.107, 2.635, 2.69], [1.995, 0.127, 5.768], [4.025, 6.83, 2.54], [7.705, 6.522, 0.048], [6.576, 8.217, 1.836], [2.684, 2.7, 5.246], [9.736, 1.907, 8.785], [0.331, 8.937, 6.139], [3.422, 2.053, 7.953], [7.515, 9.23, 7.886], [7.028, 8.673, 10.391], [5.08, 9.313, 3.65], [2.504, 9.039, 7.695], [9.416, 10.81, 6.626], [1.456, 6.183, 5.879], [8.77, 7.802, 6.028], [2.804, 8.436, 4.731], [6.103, 3.544, 7.802], [5.059, 6.609, 5.004], [6.889, 4.696, 5.42], [7.183, 6.548, 8.348], [1.384, 2.719, 9.77], [8.645, 2.635, 6.406], [9.707, 5.493, 7.357], [4.703, 10.509, 1.131], [0.348, 7.431, 3.645], [5.099, 6.56, 11.053], [1.189, 1.386, 3.632], [1.713, 5.118, 0.923], [9.37, 9.098, 11.041], [0.006, 0.138, 10.713], [0.744, 2.435, 1.205], [9.388, 7.672, 2.073], [1.099, 4.042, 7.463], [2.699, 0.351, 10.653], [6.346, 1.009, 7.759], [0.105, 2.038, 5.981], [0.298, 9.536, 2.003], [9.658, 9.484, 4.052], [8.802, 4.604, 1.327], [6.147, 3.869, 0.331], [5.115, 9.595, 6.772], [8.639, 1.733, 0.439], [4.12, 1.212, 3.657], [5.357, 2.281, 5.723], [4.486, 4.004, 3.936], [6.394, 5.466, 2.581], [4.925, 10.138, 9.2], [4.737, 7.412, 8.725], [8.413, 4.268, 9.748], [9.594, 7.967, 8.744], [10.247, 5.9, 10.593], [9.599, 1.557, 3.061], [3.452, 4.046, 10.089], [0.178, 4.063, 3.463], [7.385, 10.841, 2.239], [1.161, 6.364, 8.644], [3.378, 2.876, 1.297], [0.915, 8.235, 10.576], [5.181, 1.653, 10.32], [0.808, 0.249, 8.187]], "Si": [[8.733, 5.295, 10.885], [1.461, 1.561, 5.258], [10.412, 8.61, 2.972], [4.195, 2.524, 4.56], [1.724, 5.553, 7.336]]}}, "run_times": ["melt and quench on the learned potential PET-MAD-S 1.6 (with VASP's single points, to correct its pressure), 6 runs (97 to 104 atoms): 7,165 to 9,199 s each on 4 vCPUs (AMD EPYC, Intel Xeon).", "r²SCAN+rVV10 relaxation in VASP, 6 runs (97 to 104 atoms): 341 to 2,656 s each on 16 vCPUs (AMD EPYC, Intel Xeon).", "r²SCAN response to a field in VASP, 4 runs (97 to 104 atoms): 755 to 2,628 s each on 16 vCPUs (AMD EPYC, Intel Xeon).", "r²SCAN+rVV10 force constants in VASP, 4 runs (97 to 104 atoms): 928 to 1,425 s each on 16 vCPUs (AMD EPYC, Intel Xeon).", "r²SCAN+rVV10 elastic constants in VASP, 6 runs (97 to 104 atoms): 1,405 to 2,613 s each on 16 vCPUs (AMD EPYC).", "HSE06 levels in VASP, 4 runs (97 to 104 atoms): 140 to 389 s each on 16 vCPUs (AMD EPYC, Intel Xeon).", "r²SCAN optical spectrum in VASP, 4 runs (97 to 104 atoms): 397 to 1,049 s each on 16 vCPUs (AMD EPYC, Intel Xeon)."]}